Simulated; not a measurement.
{"formula": "C14H15AlBCl4NO2", "space_group": "P-1", "property": "relaxed structure and formation energy", "method": {"name": "r²SCAN+rVV10", "program": "dft", "known_error": "On molecular and organic crystals with hydrogen in our tests, none with a Hubbard U, it put 14 formation energies 0.1 eV per atom below their measured enthalpies, and made volumes 5% too small, on average. Its competing phases and elements may have used any of our builds. Put on one zero, their energies agreed within 0.13 meV per atom in nine of ten, but about one magnetic run in fifty ended in another state."}, "notes": ["The hull is built from a list of measured and predicted phases of these elements, in the same method. Most of those were relaxed by a learned potential and then loosely by DFT, which in a few left the potential's cell as it was.", "The formation energy leaves out zero-point energy, which matters with so much hydrogen, and in our tests those of compounds rich in N–H bonds lay 0.06 to 0.19 eV per atom below their measured enthalpies.", "The cohesive energy is relative to free atoms, and not to free molecules.", "An organic compound can lie far above the hull and still keep, since its bonds change only over high barriers.", "The groups are judged by their atoms' distances, and leave out bonds to metals.", "A label such as H1 counts that element's sites, in the structure's order.", "Our list of phases has no other structure of this formula, so none was compared.", "In a crystal of molecules, the gap in r²SCAN+rVV10 was typically 35 to 45% narrower than by G₀W₀ in our tests."], "values": {"formation_energy_eV_per_atom": -0.437, "energy_above_hull_meV_per_atom": 172, "cohesive_energy_eV_per_atom": 4.88, "band_gap_eV": 3.26, "gap_is_direct": false, "least_direct_gap_eV": 3.33, "density_g_per_cm3": 1.57, "volume_Å3_per_atom": 11.37, "magnetic_order": "none", "covalent_groups_of_non_metals_per_formula_unit": {"C14H15BNO2": 1}, "dimensions_of_bonding": 0, "is_polar": false, "nearest_neighbours_Å": {"N–H": 1.03, "H–C": 1.08, "C–O": 1.37, "C–C": 1.38, "B–O": 1.39, "Al–Cl": 2.14}, "neighbours": {"N": "1 H at 1.03 Å and 3 C (1 at 1.48, 1 at 1.49 and 1 at 1.50 Å)", "H1, H2, H4, H5, H6, H7, H8, H9, H10, H11, H12, H13, H14 and H15": "1 C at 1.08 to 1.09 Å", "H3": "1 N at 1.03 Å, facing 1 Cl at 2.46 Å (N–H···Cl 139°)", "Al": "4 Cl (1 at 2.14 and 3 at 2.15 Å) [AlCl₄ tetrahedron, angles 106 to 112°]", "B": "2 O at 1.39 Å (111° apart) and 1 C at 1.54 Å", "C1": "2 C at 1.40 Å and 1 B at 1.54 Å", "C2, C3, C6, C7, C9, C10, C13 and C14": "1 H at 1.08 Å and 2 C at 1.38 to 1.40 Å (C–C–C 116 to 122°)", "C4 and C11": "1 O at 1.37 to 1.38 Å and 2 C at 1.38 to 1.39 Å", "C5": "2 C at 1.38 and 1.39 Å and 1 N at 1.48 Å", "C8 and C12": "3 H at 1.09 Å and 1 N at 1.49 to 1.50 Å", "O1 and O2": "1 C at 1.37 to 1.38 Å and 1 B at 1.39 Å (C–O–B 105°)", "Cl1, Cl2, Cl3 and Cl4": "1 Al at 2.14 to 2.15 Å"}, "lowest_mixture_of_other_formulas": [{"formula": "CH4", "space_group": "I-43m", "share_of_atoms": 0.329, "formation_energy_eV_per_atom": -0.258, "structure_is_from": "the Materials Project"}, {"formula": "C", "share_of_atoms": 0.303}, {"formula": "NH4Cl", "space_group": "P-43m", "share_of_atoms": 0.158, "formation_energy_eV_per_atom": -0.706, "structure_is_from": "the Materials Project"}, {"formula": "AlCl3", "space_group": "C2/m", "share_of_atoms": 0.097, "formation_energy_eV_per_atom": -1.856, "structure_is_from": "the Materials Project"}, {"formula": "B2O3", "space_group": "Cmc2_1", "share_of_atoms": 0.066, "formation_energy_eV_per_atom": -2.582, "structure_is_from": "the Materials Project"}, {"formula": "AlCl3·6H2O", "space_group": "R-3c", "share_of_atoms": 0.048, "formation_energy_eV_per_atom": -1.316, "structure_is_from": "the Materials Project"}], "energy_above_that_mixture_meV_per_atom": 172}, "structure": {"cell": {"a": 6.794, "b": 7.574, "c": 17.207, "alpha": 84.74, "beta": 85.98, "gamma": 79.06}, "sites": [["N", "2i", 0.1982, 0.0992, 0.3332], ["H", "2i", 0.0271, 0.9411, 0.408], ["H", "2i", 0.099, 0.5805, 0.8695], ["H", "2i", 0.1055, 0.2178, 0.3469], ["H", "2i", 0.1799, 0.8472, 0.7041], ["H", "2i", 0.1829, 0.5035, 0.1952], ["H", "2i", 0.2238, 0.0158, 0.4527], ["H", "2i", 0.2871, 0.8142, 0.1046], ["H", "2i", 0.2824, 0.8384, 0.3883], ["H", "2i", 0.3133, 0.9546, 0.8184], ["H", "2i", 0.4184, 0.919, 0.2167], ["H", "2i", 0.4162, 0.233, 0.2729], ["H", "2i", 0.3872, 0.7409, 0.9779], ["H", "2i", 0.4322, 0.1996, 0.3765], ["H", "2i", 0.4694, 0.5749, 0.8577], ["H", "2i", 0.5113, 0.013, 0.3192], ["Al", "2i", 0.1953, 0.4399, 0.6246], ["B", "2i", 0.1026, 0.156, 0.9339], ["C", "2i", 0.0236, 0.0807, 0.8647], ["C", "2i", 0.0546, 0.3845, 0.1073], ["C", "2i", 0.08, 0.9223, 0.7465], ["C", "2i", 0.1036, 0.2932, 0.041], ["C", "2i", 0.1255, 0.0419, 0.2624], ["C", "2i", 0.1533, 0.9838, 0.8102], ["C", "2i", 0.1828, 0.8888, 0.1457], ["C", "2i", 0.1812, 0.9626, 0.4011], ["C", "2i", 0.2141, 0.4303, 0.1431], ["C", "2i", 0.2587, 0.9489, 0.2092], ["C", "2i", 0.3005, 0.2489, 0.0108], ["C", "2i", 0.4058, 0.1392, 0.3241], ["C", "2i", 0.4115, 0.3853, 0.113], ["C", "2i", 0.4595, 0.2925, 0.0456], ["O", "2i", 0.0218, 0.7667, 0.0058], ["O", "2i", 0.3024, 0.1616, 0.9437], ["Cl", "2i", 0.1217, 0.5397, 0.3488], ["Cl", "2i", 0.2324, 0.6925, 0.5635], ["Cl", "2i", 0.3059, 0.2171, 0.5561], ["Cl", "2i", 0.346, 0.4078, 0.732]], "relaxed_in": "r²SCAN+rVV10", "before_relaxation": {"source": "a measured one from the Crystallography Open Database", "space_group": "P-1", "cell": {"a": 6.921, "b": 7.603, "c": 17.378, "alpha": 85.61, "beta": 87.05, "gamma": 80.59}, "sites": [["N", "2i", 0.1947, 0.0992, 0.3368], ["H", "2i", 0.0468, 0.9382, 0.4102], ["H", "2i", 0.0556, 0.5916, 0.8741], ["H", "2i", 0.1089, 0.2012, 0.3495], ["H", "2i", 0.1608, 0.8613, 0.7088], ["H", "2i", 0.2171, 0.4823, 0.1858], ["H", "2i", 0.2222, 0.0054, 0.4502], ["H", "2i", 0.2682, 0.8287, 0.1135], ["H", "2i", 0.2689, 0.8503, 0.3915], ["H", "2i", 0.2827, 0.9662, 0.8166], ["H", "2i", 0.3908, 0.9276, 0.2225], ["H", "2i", 0.4068, 0.2305, 0.2839], ["H", "2i", 0.4067, 0.745, 0.9788], ["H", "2i", 0.4197, 0.2085, 0.3759], ["H", "2i", 0.4686, 0.5908, 0.8645], ["H", "2i", 0.4939, 0.0411, 0.3255], ["Al", "2i", 0.2048, 0.4428, 0.6278], ["B", "2i", 0.1018, 0.1555, 0.932], ["C", "2i", 0.0204, 0.0817, 0.8623], ["C", "2i", 0.0742, 0.3781, 0.1051], ["C", "2i", 0.0742, 0.9256, 0.7448], ["C", "2i", 0.1158, 0.2888, 0.0386], ["C", "2i", 0.1245, 0.0411, 0.2655], ["C", "2i", 0.1457, 0.9879, 0.8089], ["C", "2i", 0.1802, 0.8901, 0.15], ["C", "2i", 0.182, 0.9612, 0.4029], ["C", "2i", 0.2372, 0.4208, 0.1398], ["C", "2i", 0.2542, 0.9495, 0.2142], ["C", "2i", 0.3033, 0.2462, 0.0084], ["C", "2i", 0.3963, 0.1492, 0.3299], ["C", "2i", 0.4256, 0.3771, 0.1098], ["C", "2i", 0.464, 0.2866, 0.0423], ["O", "2i", 0.015, 0.7691, 0.0078], ["O", "2i", 0.2974, 0.161, 0.9408], ["Cl", "2i", 0.0989, 0.5451, 0.3402], ["Cl", "2i", 0.2289, 0.6915, 0.5653], ["Cl", "2i", 0.3023, 0.2224, 0.5601], ["Cl", "2i", 0.3682, 0.4194, 0.7294]]}}, "measured": ["Measured at 100 K: a = 6.921 Å, b = 7.603 Å, c = 17.378 Å, α = 85.61°, β = 87.05° and γ = 80.59° (Journal of the American Chemical Society, 2013; COD 4119161). The relaxed volume is 3.8% smaller. In the measured cell, the relaxed fractional coordinates put every atom but H within 0.22 Å of its measured place, and every H within 0.31 Å. A measured place of H is often rough, above all where it was found with X-rays, which hardly see H and put it too near the atom that it is bonded to."], "notes_on_the_results": {"notes": ["DFT reaches this structure both by itself and after a learned potential has taken the relaxation's first steps. No distortion of lower symmetry was looked for, except any that an order of spins or orbitals brings, so the crystal may be unstable against one.", "The strongest bonds, judged by their lengths, form separate C₁₄H₁₅BO₂N and AlCl₄ groups, and the shortest contact between those is H–H at 2.24 Å. That joins two of one kind of part, and not parts of different kinds. Between atoms other than H it is C–O at 3.22 Å.", "The formation energy is relative to N₂ molecules, H₂ molecules, fcc Al, α-rhombohedral B, graphite, O₂ molecules and Cl₂ molecules.", "No moments survive from a start with parallel spins.", "The band gap is indirect, from the zone-boundary point k = (0.5, 0, 0) to the zone-boundary point k = (0.5, 0.5, 0.5). The least direct gap lies at a point near k = (0.37, 0.24, −0.26). Here k is in the reciprocal axes of the conventional cell."]}, "run_times": {"relaxation_and_ground_state": ["The learned potential PET-MAD, first guess at the structure, which DFT may not use (76 atoms): 74 s on 4 vCPUs (AMD EPYC).", "r²SCAN+rVV10 single point, 2 runs (76 atoms, 12 k-points, spin-polarised): 15 s each on 16 vCPUs (AMD EPYC).", "r²SCAN+rVV10 relaxation, 4 runs (76 atoms): from 8 s (12 k-points, 2 steps) to 52 s (12 k-points, 14 steps) on 16 vCPUs (AMD EPYC), summing to 1.8 min.", "r²SCAN+rVV10 single point with band energies, 2 runs (76 atoms, 12 k-points): 40 s (bands at 59 k-points) and 56 s (bands at 45 k-points) on 16 vCPUs.", "Together these used 67 vCPU-minutes."]}}